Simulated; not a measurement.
{"formula": "TaRh2Au", "space_group": "Pmmn", "property": "plasma frequency and Fermi velocity", "method": {"name": "r²SCAN", "program": "The DFT code and BoltzTraP2 26.3.1", "known_error": "In our tests on 28 metals, its plasma frequencies missed the measured ones by 13% in the median and were mostly too high, most of all in the magnets Fe and FeSn, at 1.7 and 2.6 times the measured."}, "notes": ["BoltzTraP2 interpolated the bands from 5190 irreducible k-points. The sums over the Fermi surface are at 300 K, without spin–orbit coupling. The plasma frequency is Drude's, unscreened. All electrons are taken to have one mean free path λ, which isn't calculated. Correlations that make electrons heavier are left out."], "structure": {"origin_choice": 2, "cell": {"a": 4.467, "b": 5.768, "c": 4.754}, "sites": [["Ta", "2a", 0.25, 0.25, 0.1941], ["Rh", "4e", 0.25, 0.0035, 0.6805], ["Au", "2b", 0.25, 0.75, 0.178]], "relaxed_in": "r²SCAN", "starting_structure": "a calculated one from the Alexandria database"}, "values": {"plasma_frequency_eV": 3.51, "rms_fermi_velocity_1e5_m_per_s": 3.61, "resistivity_times_mean_free_path_1e-16_ohm_m2": 16.4, "lowest_plasma_frequency_eV": 3.0, "highest_plasma_frequency_eV": 3.85, "resistivity_times_mean_free_path_along_best_axis_1e-16_ohm_m2": 13.2, "resistivity_times_mean_free_path_along_worst_axis_1e-16_ohm_m2": 22.3}, "ground_state": {"method": "r²SCAN", "program": "dft", "energy_above_hull_meV_per_atom": 36, "magnetic_order": "none"}, "notes_on_the_results": {"notes": ["The plasma frequency is 3.85 eV along a, 3.64 along b and 3.00 along c, with a root mean square of 3.51. On their own k-mesh, these sums have 0.55 states per eV and atom at the Fermi level.", "The resistivity times λ is 13.2 × 10⁻¹⁶ Ω m² along a, 16.2 along b and 22.3 along c, with a harmonic mean of 16.4."]}, "run_times": {"this_property": ["r²SCAN single point with band energies (8 atoms, 360 k-points, bands at 112 k-points): 17 s on 4 vCPUs (Intel Xeon).", "r²SCAN single point with band energies, 12 runs (8 atoms, 360 k-points): from 8 s (bands at 280 k-points) to 25 s (bands at 935 k-points) on 16 vCPUs, summing to 2.5 min.", "BoltzTraP2, band interpolation and Boltzmann transport, 4 runs (8 atoms): from 3 s (5 bands, 112 irreducible k-points) to 17 s (6 bands, 1,870 irreducible k-points) on 4 vCPUs (Intel Xeon), summing to 32 s.", "BoltzTraP2, band interpolation and Boltzmann transport (8 atoms, 6 bands, 5,190 irreducible k-points): 82 s on 32 vCPUs (Intel Xeon).", "Together these used 87 vCPU-minutes."]}}